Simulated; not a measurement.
{"formula": "Ag2ZnI4", "space_group": "I-42m", "property": "refractive index and optical absorption", "method": {"name": "r²SCAN with spin–orbit coupling, by independent particles, with the shift that would give HSE06's gap without the coupling, and without excitons, local fields or phonons", "program": "dft", "known_error": "In our tests it missed 15 measured gaps of compounds of Tl, Pb or Bi by 0.4 eV on average, mostly too low, and eight refractive indices were 4% too high."}, "notes": ["Each transition is smeared by 0.1 eV, which limits how well an onset is placed.", "The onsets share the error of HSE06's gap. In our tests on 80 compounds of Cu or Ag, HSE06 missed the measured gap by 0.35 eV on average, and was usually too narrow.", "The remaining notes are on the crystal's structure and ground state.", "r²SCAN+rVV10 puts Cu's and Ag's filled d levels too high, so such a compound's gap is typically 1 to 2 eV too narrow, and can close.", "With spin–orbit coupling a gap in r²SCAN+rVV10 is usually too narrow, so it needn't be nearer the real one than the gap without."], "values": {"refractive_index_at_long_wavelengths": 2.12, "electronic_permittivity": 4.5, "refractive_index_at_589_nm": 2.22, "birefringence_at_long_wavelengths": 0.001, "birefringence_at_589_nm": 0.002, "abbe_number": 15, "onset_of_direct_absorption_at_1_per_μm_eV": 3.01, "onset_above_band_gap_eV": 0.08, "onset_of_direct_absorption_at_10_per_μm_eV": 4.08, "direct_absorption_at_589_nm_per_μm": 0, "efficiency_of_an_ideal_solar_cell_0.5_μm_thick_by_direct_absorption_percent": 4.5}, "structure": {"cell": {"a": 6.363, "c": 12.181}, "sites": [["Ag", "4d", 0, 0.5, 0.25], ["Zn", "2a", 0, 0, 0], ["I", "8i", 0.2496, 0.2496, 0.111]], "relaxed_in": "r²SCAN+rVV10", "starting_structure": "a calculated one from the Alexandria database"}, "ground_state": {"method": "r²SCAN+rVV10", "program": "dft", "energy_above_hull_meV_per_atom": 10, "magnetic_order": "none"}, "notes_on_the_results": {"notes": ["Every transition is moved up by 0.63 eV, which without the coupling would make the least direct gap 3.18 eV, as in HSE06. The coupling narrows r²SCAN's least direct gap by 0.25 eV, to 2.30 eV, which the shift makes 2.93 eV. It narrows r²SCAN's band gap by 0.25 eV, and the same change turns the 3.18 eV in HSE06 into 2.93 eV.", "Some polarisation reaches 1 per μm at 2.98 eV, and at 3.08 eV all of them do, a spread of 0.10 eV. By axis, it is first reached at 2.98 eV across c and 3.08 eV along c.", "Up to 10 eV, the mean ε₂, smoothed by 0.1 eV, has a peak of 7.8 at 7.6 eV.", "Sunlight (AM1.5G) offers 2.3 mA/cm² above the band gap of 2.93 eV, of which a film 500 nm thick on a mirror, with no reflection at its front, absorbs 1.9. With only the radiative loss of a perfect absorber with that gap, a film's efficiency would be 4.5%.", "Without the coupling, by the same functional and shift, absorption would reach 1 per μm at 3.22 eV, which is 0.04 eV above its band gap of 3.18 eV; the spread between polarisations would be 0.18 eV; the index at 589 nm would be 2.20; the Abbe number would be 16.2; a film's efficiency would be 2.6%.", "The remaining notes are on the crystal's structure and ground state.", "Another structure of this formula, one built by analogy with a form of Ag₂HgI₄, in space group I-4, lies 7 meV per atom below the crystal."]}, "run_times": {"this_property": ["r²SCAN single point, 2 runs (7 atoms): 12 s (36 k-points) and 21 s (147 k-points) on 4 vCPUs (Intel Xeon).", "r²SCAN single point with band energies, 2 runs (7 atoms, 36 k-points): 11 s (bands at 3 k-points) and 33 s (bands at 39 k-points) on 4 vCPUs (Intel Xeon).", "HSE06 single point with band energies (7 atoms, 75 k-points, bands at 2 k-points): 23 s on 16 vCPUs (Intel Xeon).", "r²SCAN+SOC single point with band energies (7 atoms, 36 k-points, with a search for the band edges over many further k-points): 17 s on 16 vCPUs (Intel Xeon).", "r²SCAN+SOC single point with independent-particle optics (7 atoms, 5×5×5 k-mesh, 20×20×20 k-mesh for the optics, 204 bands): 18 min on 16 vCPUs (Intel Xeon).", "r²SCAN single point with independent-particle optics (7 atoms, 5×5×5 k-mesh, 20×20×20 k-mesh for the optics, 102 bands): 2.8 min on 16 vCPUs (Intel Xeon).", "r²SCAN single point with independent-particle optics (7 atoms, 75 k-points, 102 bands, k·p interpolation between the k-points): 67 s on 4 vCPUs (Intel Xeon).", "Together these used 5.9 vCPU-hours."]}}